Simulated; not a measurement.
{"formula": "Cs7Cd3Br13", "space_group": "I4/mcm", "property": "electronic permittivity and Born charges", "method": {"name": "HSE06 perturbation theory, with the ions held, on the structure from r²SCAN+rVV10", "program": "dft", "known_error": "In our tests of HSE06 on 19 crystals without moments, the electronic permittivity was typically 2% from the measured one, and at worst 35% too low."}, "notes": ["The indices and the reflectance, at normal incidence, hold well below the gap and above the vibrations, and the polarisability is by Clausius and Mossotti's relation. A single permittivity is a mean over directions, and the single index and the reflectance follow from the mean electronic permittivity. The principal indices are listed lowest first, and the birefringence is their spread.", "Tensors have x along a and y in the plane of a and b, and a Born tensor is that of the atom at its site's listed position, with a row for each direction of the field. An element's sites are numbered in the structure's order.", "The structure's stability wasn't tested in HSE06.", "The remaining notes are on the crystal's structure and ground state.", "The gap of a halide in r²SCAN+rVV10 is typically 25 to 35% too narrow, by our tests."], "values": {"electronic_permittivity": 2.93, "refractive_index": 1.71, "principal_refractive_indices": [1.702, 1.702, 1.729], "birefringence": 0.027, "reflectance_below_the_gap": 0.069, "electronic_polarisability_Å3_per_formula_unit": 82.4, "electronic_permittivity_tensor": [[2.9, 0, 0], [0, 2.9, 0], [0, 0, 2.99]], "born_charges_e": [{"site": "Cs1", "mean": 1.32, "tensor": [[1.26, 0, 0], [0, 1.26, 0], [0, 0, 1.44]]}, {"site": "Cs2", "mean": 1.38, "tensor": [[1.41, 0.02, 0], [0.02, 1.41, 0], [0, 0, 1.33]]}, {"site": "Cs3", "mean": 1.28, "tensor": [[1.43, 0, 0], [0, 1.03, 0.1], [0, 0.08, 1.38]]}, {"site": "Cd1", "mean": 2.51, "tensor": [[2.37, 0.05, 0], [-0.05, 2.37, 0], [0, 0, 2.81]]}, {"site": "Cd2", "mean": 1.95, "tensor": [[1.88, -0.16, 0], [-0.16, 1.88, 0], [0, 0, 2.08]]}, {"site": "Br1", "mean": -1.32, "tensor": [[-0.89, 0, 0], [0, -0.89, 0], [0, 0, -2.19]]}, {"site": "Br2", "mean": -1.15, "tensor": [[-1.53, -0.26, 0], [-0.16, -0.95, 0], [0, 0, -0.96]]}, {"site": "Br3", "mean": -1.27, "tensor": [[-1.3, 0.32, 0], [0.35, -1.39, 0], [0, 0, -1.12]]}, {"site": "Br4", "mean": -1.16, "tensor": [[-0.98, -0.05, 0.22], [-0.05, -0.98, 0.22], [0.19, 0.19, -1.52]]}]}, "structure": {"cell": {"a": 17.774, "c": 11.175}, "sites": [["Cs", "4b", 0, 0.5, 0.25], ["Cs", "8h", 0.2129, 0.7129, 0], ["Cs", "16j", 0.202, 0, 0.25], ["Cd", "4c", 0, 0, 0], ["Cd", "8h", 0.3727, 0.8727, 0], ["Br", "4a", 0, 0, 0.25], ["Br", "16k", 0.0151, 0.6586, 0], ["Br", "16k", 0.1121, 0.8898, 0], ["Br", "16l", 0.1744, 0.6744, 0.2955]], "relaxed_in": "r²SCAN+rVV10", "starting_structure": "a calculated one from the Materials Project"}, "ground_state": {"method": "r²SCAN+rVV10", "program": "dft", "energy_above_hull_meV_per_atom": 9, "magnetic_order": "none"}, "run_times": {"this_property": ["HSE06 single point (46 atoms, 3 k-points): 62 s on 16 vCPUs (Intel Xeon).", "HSE06 DFPT permittivity and Born charges with their ground state (46 atoms, 3 k-points, further k-points of its own for the field's response): 6.9 min on 32 vCPUs (Intel Xeon).", "Together these used 4.0 vCPU-hours."]}}